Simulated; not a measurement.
{"material": "amorphous SiO₂/largely crystalline HfO₂ with an oxide layer of 75% Ba and 25% Eu", "family": "dipole layers between amorphous silica and largely crystalline hafnia", "design": {"dopant": "Eu", "codopant": "Ba", "share": 75}, "added_cations_1e14_per_cm2": {"Ba": 5.44, "Eu": 1.81}, "method": "Learned potentials made this structure. NEP89 quenched the two films, and PET-MAD relaxed them, and then, with every mass set to 25 u, melted the middle of the stack at 5000 K, held it at 3200 K for 4.5 ps, cooled it to 1400 K in 9 ps and then to 100 K, and relaxed it. r²SCAN in VASP at 420 eV (PAW, Γ point, dipole correction) then relaxed it for up to 12 steps, towards 0.12 eV/Å. Atoms tagged 0 stayed where the potentials put them, and those tagged 2 moved as one body. A threshold shift is the vacuum step of a blank, which is the same stack with a layer of HfO₂, less this stack's. The learned potential is poor for open 4f shells, so it melted Y in place of Eu, and only the DFT relaxation tells the two apart. There Eu is trivalent, with its 4f electrons held in the core, so their levels are left out of the gap. Our DFT code has no PAW file of Eu, Gd or Yb with 4f in the core, so VASP calculated these cells. The undoped ones are our DFT code's.", "check_against_measurements": "This method missed its check: for six elements, differences between mean shifts were 0.32 V off, where 0.25 was allowed and predicting no change gives 0.44. That supports a large change's direction, and not its size. The other quantities are unchecked. No measured shift was compared for Ba. No measured shift was compared for Eu.", "limits": "There is no silicon channel, gate metal or fixed charge, and the layer was put at the interface by hand. The potentials have no explicit long-range electrostatics. PET-MAD's energies favour large dipoles more than r²SCAN's do, so it probably exaggerates differences between layers. The slab's free faces can set its gap. The melt's height is fixed by an assumed volume for each oxide, which the added thickness mostly repeats.", "note": "This is one small glass. Its step scatters from glass to glass by 0.6 to 1.2 V, depending on the layer, so only the mean of many is a prediction. A state's shares are of its weight inside VASP's PAW spheres, and another division would give other shares.", "zero_of_the_shifts": "The blank only adds HfO₂ to HfO₂, which should shift nothing, yet its vacuum step lies 0.26 ± 0.05 V from that of the stack with no layer, for an unknown cause. So the zero of these shifts is unsure by about that much, and those from the blank were mostly more negative than the measured ones.", "threshold_shift_of_all_cells_V": {"mean": -1.198, "standard_error": 0.086, "cells": 127, "mean_from_the_stack_with_no_layer": -0.934}, "r2SCAN": {"vacuum_step_hafnia_less_silica_eV": 0.75, "slab_gap_eV": 3.293, "highest_filled_state_shares": {"O": 0.95, "Si": 0.0, "Hf": 0.05, "Ba": 0.0, "Eu": 0.0}, "lowest_empty_state_shares": {"O": 0.51, "Si": 0.22, "Hf": 0.03, "Ba": 0.08, "Eu": 0.17}, "threshold_shift_V": -2.164, "largest_force_left_eV_per_angstrom": 0.12, "dopants": {"Ba": {"effective_coordination_number": 5.41, "oxygen_bond_angstrom": 2.714, "share_of_its_oxygens_on_Si": 0.53, "share_of_its_oxygens_on_Hf": 0.59}, "Eu": {"effective_coordination_number": 4.16, "oxygen_bond_angstrom": 2.213, "share_of_its_oxygens_on_Si": 0.67, "share_of_its_oxygens_on_Hf": 0.33}}, "Si_O_Si_bridges": 41, "oxygens_on_one_Si": 14, "O_O_bonds": 0}, "structure_from_the_learned_potentials": {"cell_angstrom": [10.5, 10.5, 30.0], "elements": "O O O O O Si Si O Si Si Si O Si Si O O O Si O Si Si O O Si Si Si O O O O O Si O O O O O O O O Si O O O Si O O O O O O O O Si O O O Si Si O Si Si Si O Si O Si O O O O O Hf O O O Hf O Hf O O O O O O O Hf O O O Hf Hf O O O O Hf O O O O O O Hf Hf O Hf O Hf O O Hf O O Hf Hf O O Hf O Hf O Hf O Hf O Hf O O Hf O Hf O O Hf O O O O O O O Hf Hf Ba O O O Ba Eu O O Ba O O Ba O O Ba Ba Eu", "tags": "10101100000011110010110100110001001100111010000101011100101101001011011021122222121211221221222121211111111222211122211221121112221212122121121111111111111111111", "positions_angstrom": [[8.407, 5.86, 12.419], [6.463, 9.793, 5.421], [9.087, 3.372, 13.068], [7.145, 3.904, 5.802], [9.96, 2.14, 20.926], [9.407, 0.687, 9.174], [5.062, 9.721, 6.259], [4.737, 3.018, 6.345], [2.286, 0.317, 6.339], [1.471, 7.931, 7.608], [6.609, 5.971, 8.694], [3.157, 4.156, 8.075], [4.552, 3.221, 12.841], [9.556, 4.681, 12.254], [1.088, 8.055, 9.177], [6.037, 3.398, 13.428], [5.326, 6.929, 8.32], [5.747, 4.28, 6.537], [2.062, 7.324, 16.937], [3.699, 2.698, 7.535], [0.007, 8.4, 10.331], [6.885, 6.014, 10.284], [3.79, 0.089, 5.703], [3.366, 2.611, 19.508], [8.681, 3.822, 6.37], [6.807, 9.943, 8.688], [10.016, 9.974, 10.042], [6.998, 7.917, 12.138], [4.597, 8.189, 6.15], [6.177, 4.528, 8.088], [0.676, 4.201, 8.714], [3.802, 2.1, 10.221], [8.748, 3.639, 7.99], [8.982, 10.395, 5.482], [0.468, 5.138, 12.745], [9.063, 7.574, 10.372], [1.889, 9.407, 7.05], [8.011, 6.479, 7.974], [9.791, 2.094, 9.894], [7.751, 0.721, 9.153], [2.172, 4.308, 9.351], [4.516, 2.015, 8.754], [4.007, 1.716, 13.293], [9.978, 0.842, 7.698], [9.97, 1.032, 6.082], [5.452, 10.163, 7.798], [8.366, 7.775, 5.659], [2.385, 2.876, 10.162], [2.732, 6.909, 7.356], [0.714, 8.193, 11.73], [0.962, 0.732, 5.475], [2.743, 9.988, 13.188], [3.58, 0.642, 10.903], [2.932, 8.6, 14.113], [9.45, 2.54, 5.723], [2.49, 1.681, 7.212], [7.84, 10.431, 12.184], [7.912, 9.303, 6.0], [6.677, 9.467, 11.702], [6.379, 9.308, 10.098], [9.066, 6.73, 6.714], [7.905, 6.86, 11.253], [4.341, 6.862, 7.01], [4.889, 5.607, 6.105], [3.905, 0.324, 12.469], [9.337, 5.275, 6.032], [9.79, 3.616, 9.254], [5.318, 9.982, 12.495], [0.046, 7.358, 7.044], [2.455, 5.585, 10.206], [9.328, 4.412, 10.599], [7.828, 9.237, 7.634], [9.566, 9.47, 23.039], [0.459, 4.217, 19.114], [1.098, 10.44, 16.293], [0.179, 0.72, 22.759], [6.897, 7.72, 24.13], [5.746, 2.47, 24.569], [4.307, 2.468, 23.049], [2.938, 9.462, 24.512], [9.876, 9.591, 20.923], [0.494, 5.971, 24.575], [9.919, 5.931, 20.963], [5.747, 5.974, 24.569], [6.32, 7.663, 16.451], [6.723, 5.34, 18.472], [6.898, 4.221, 24.135], [2.937, 5.965, 24.523], [8.604, 7.058, 19.043], [0.179, 4.219, 22.762], [9.563, 2.471, 23.042], [10.276, 7.94, 19.864], [2.901, 0.719, 22.564], [5.426, 4.218, 22.753], [2.938, 2.461, 24.528], [9.229, 9.29, 15.649], [9.565, 5.971, 23.038], [8.457, 0.922, 18.318], [0.494, 2.468, 24.579], [2.188, 2.411, 20.617], [6.31, 5.736, 20.99], [3.081, 4.192, 19.029], [3.65, 9.091, 18.256], [9.612, 0.531, 16.767], [8.036, 5.381, 20.213], [0.584, 1.026, 18.823], [4.11, 7.471, 16.89], [5.428, 7.717, 22.744], [4.309, 5.966, 23.048], [2.904, 7.706, 22.563], [8.185, 2.474, 24.507], [0.336, 8.088, 16.26], [0.08, 8.905, 18.126], [9.971, 2.679, 16.799], [1.646, 7.716, 24.148], [1.644, 4.215, 24.155], [8.154, 4.22, 22.55], [8.328, 1.189, 15.325], [7.736, 6.433, 17.116], [8.154, 0.724, 22.55], [6.895, 0.721, 24.132], [3.648, 5.929, 20.946], [0.971, 0.735, 20.813], [8.185, 9.471, 24.5], [1.58, 4.948, 20.562], [1.885, 9.562, 20.045], [3.406, 8.037, 20.132], [2.902, 4.208, 22.571], [0.495, 9.468, 24.576], [4.311, 9.467, 23.041], [4.477, 6.825, 18.792], [1.646, 0.716, 24.15], [8.068, 3.519, 19.614], [0.182, 7.721, 22.754], [5.03, 5.091, 19.645], [5.746, 9.47, 24.562], [8.186, 5.974, 24.502], [4.572, 9.364, 20.947], [8.156, 7.718, 22.547], [1.381, 8.216, 14.444], [1.531, 6.856, 19.891], [5.424, 0.72, 22.747], [9.672, 2.637, 18.955], [2.101, 10.322, 18.034], [6.676, 0.553, 20.262], [3.582, 4.47, 13.01], [4.838, 2.834, 20.19], [9.732, 6.479, 16.471], [1.735, 4.762, 16.727], [8.527, 3.293, 15.208], [3.27, 1.482, 18.355], [4.046, 5.726, 16.066], [10.406, 10.16, 13.283], [3.948, 8.916, 15.337], [3.618, 7.496, 13.167], [6.594, 9.876, 15.149], [4.815, 2.934, 11.184], [7.473, 5.019, 15.779], [7.367, 2.433, 11.389], [5.648, 5.935, 14.113], [2.185, 6.218, 12.196]]}, "structure_after_r2SCAN": {"cell_angstrom": [10.5, 10.5, 30.0], "elements": "O O O O O Si Si O Si Si Si O Si Si O O O Si O Si Si O O Si Si Si O O O O O Si O O O O O O O O Si O O O Si O O O O O O O O Si O O O Si Si O Si Si Si O Si O Si O O O O O Hf O O O Hf O Hf O O O O O O O Hf O O O Hf Hf O O O O Hf O O O O O O Hf Hf O Hf O Hf O O Hf O O Hf Hf O O Hf O Hf O Hf O Hf O Hf O O Hf O Hf O O Hf O O O O O O O Hf Hf Ba O O O Ba Eu O O Ba O O Ba O O Ba Ba Eu", "tags": "10101100000011110010110100110001001100111010000101011100101101001011011021122222121211221221222121211111111222211122211221121112221212122121121111111111111111111", "positions_angstrom": [[8.416, 5.882, 12.423], [6.463, 9.793, 5.421], [9.162, 3.409, 13.057], [7.145, 3.904, 5.802], [10.163, 2.464, 21.052], [9.388, 0.715, 9.174], [5.062, 9.721, 6.259], [4.737, 3.018, 6.345], [2.286, 0.317, 6.339], [1.471, 7.931, 7.608], [6.609, 5.971, 8.694], [3.157, 4.156, 8.075], [4.602, 3.35, 12.825], [9.588, 4.728, 12.244], [1.074, 8.085, 9.173], [6.081, 3.553, 13.402], [5.326, 6.929, 8.32], [5.747, 4.28, 6.537], [2.226, 7.419, 17.001], [3.699, 2.698, 7.535], [0.013, 8.454, 10.352], [6.901, 6.047, 10.275], [3.79, 0.089, 5.703], [3.556, 2.921, 19.626], [8.681, 3.822, 6.37], [6.807, 9.943, 8.688], [10.001, 9.999, 10.012], [6.99, 7.927, 12.148], [4.597, 8.189, 6.15], [6.177, 4.528, 8.088], [0.676, 4.201, 8.714], [3.84, 2.156, 10.241], [8.748, 3.639, 7.99], [8.982, 10.395, 5.482], [0.473, 5.247, 12.759], [9.08, 7.603, 10.402], [1.889, 9.407, 7.05], [8.011, 6.479, 7.974], [9.775, 2.119, 9.895], [7.734, 0.749, 9.121], [2.172, 4.329, 9.352], [4.516, 2.015, 8.754], [4.087, 1.837, 13.296], [9.978, 0.842, 7.698], [9.97, 1.032, 6.082], [5.452, 10.163, 7.798], [8.366, 7.775, 5.659], [2.408, 2.911, 10.176], [2.732, 6.909, 7.356], [0.741, 8.295, 11.749], [0.962, 0.732, 5.475], [2.832, 10.091, 13.255], [3.644, 0.706, 10.943], [3.025, 8.73, 14.228], [9.45, 2.54, 5.723], [2.49, 1.681, 7.212], [7.933, 10.408, 12.2], [7.912, 9.303, 6.0], [6.721, 9.488, 11.74], [6.41, 9.341, 10.123], [9.066, 6.73, 6.714], [7.908, 6.884, 11.265], [4.341, 6.862, 7.01], [4.889, 5.607, 6.105], [3.98, 0.42, 12.515], [9.337, 5.275, 6.032], [9.784, 3.639, 9.262], [5.402, 10.092, 12.524], [0.046, 7.358, 7.044], [2.443, 5.63, 10.17], [9.352, 4.457, 10.596], [7.828, 9.237, 7.634], [9.748, 9.812, 23.154], [0.66, 4.51, 19.287], [1.27, 10.679, 16.449], [0.361, 1.062, 22.874], [7.079, 8.061, 24.245], [5.928, 2.812, 24.684], [4.488, 2.81, 23.164], [3.12, 9.803, 24.626], [10.112, 9.899, 21.044], [0.676, 6.312, 24.69], [10.076, 6.273, 21.088], [5.928, 6.315, 24.684], [6.466, 7.9, 16.559], [6.903, 5.623, 18.59], [7.08, 4.562, 24.25], [3.119, 6.306, 24.638], [8.821, 7.321, 19.12], [0.361, 4.56, 22.877], [9.745, 2.812, 23.156], [10.448, 8.179, 20.069], [3.083, 1.06, 22.679], [5.608, 4.56, 22.868], [3.12, 2.802, 24.643], [9.383, 9.506, 15.892], [9.747, 6.312, 23.153], [8.651, 1.231, 18.421], [0.676, 2.809, 24.694], [2.39, 2.713, 20.74], [6.52, 6.05, 21.087], [3.27, 4.52, 19.186], [3.744, 9.32, 18.314], [9.813, 0.806, 16.906], [8.231, 5.667, 20.317], [0.754, 1.301, 18.97], [4.245, 7.669, 17.028], [5.61, 8.058, 22.858], [4.491, 6.308, 23.163], [3.086, 8.048, 22.678], [8.367, 2.816, 24.622], [0.504, 8.274, 16.479], [0.407, 9.096, 18.325], [10.238, 2.929, 16.93], [1.828, 8.057, 24.263], [1.826, 4.557, 24.27], [8.336, 4.562, 22.665], [8.565, 1.438, 15.409], [7.889, 6.684, 17.231], [8.336, 1.066, 22.665], [7.077, 1.062, 24.247], [3.854, 6.244, 21.074], [1.167, 1.026, 20.968], [8.367, 9.812, 24.614], [1.828, 5.257, 20.703], [2.151, 9.931, 20.209], [3.596, 8.357, 20.269], [3.084, 4.55, 22.686], [0.677, 9.81, 24.691], [4.493, 9.808, 23.156], [4.674, 7.138, 18.928], [1.828, 1.058, 24.265], [8.274, 3.807, 19.714], [0.364, 8.062, 22.869], [5.23, 5.411, 19.778], [5.928, 9.812, 24.677], [8.368, 6.316, 24.617], [4.76, 9.68, 21.058], [8.338, 8.06, 22.662], [1.464, 8.417, 14.599], [1.729, 7.166, 20.068], [5.606, 1.062, 22.862], [9.892, 2.926, 19.112], [2.264, 10.622, 18.197], [6.882, 1.003, 20.416], [3.604, 4.571, 13.008], [5.041, 3.152, 20.276], [9.89, 6.672, 16.594], [1.944, 4.886, 16.901], [8.834, 3.594, 15.316], [3.435, 1.815, 18.446], [4.273, 5.887, 16.267], [10.457, 10.23, 13.463], [4.079, 9.055, 15.414], [3.67, 7.595, 13.29], [6.731, 10.129, 15.379], [4.855, 3.03, 11.166], [7.608, 5.254, 15.901], [7.414, 2.388, 11.548], [5.726, 6.041, 14.268], [2.239, 6.338, 12.203]]}, "run_times": ["melt and quench of 2 cells with the learned potential PET-MAD, 64 runs (161 atoms): 1,944 to 5,264 s each on 4 vCPUs (AMD EPYC, Intel Xeon).", "r²SCAN relaxation in VASP, 128 runs (161 atoms): 1,142 to 6,429 s each on 16 vCPUs (AMD EPYC, Intel Xeon).", "HSE06 single point in VASP, 4 runs (161 atoms): 1,401 to 2,580 s each on 16 vCPUs (AMD EPYC)."]}